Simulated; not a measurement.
{"subject": "Diffusion of one Ta adatom on Cu(110) under 3% of biaxial tension", "series": ["Adatoms on Cu(110) under 3% of biaxial tension, in which the adatom changes", "Ta adatoms on Cu(110), under strain, in which the biaxial strain changes"], "substrate": "The cell has Cu₈₄ and one adatom, in 10.37 × 11.00 Å at 90°, and is 23.1 Å high. It was cut from the fcc crystal (a = 3.561 Å in r²SCAN+rVV10), with close-packed rows along x, and its lowest 36 atoms are held. The clean slab was relaxed in each semilocal method, also from one random shake, which found nothing lower by over 0.02 eV. No other reconstruction was tried, whatever the real face does.", "method": {"r²SCAN+rVV10": "Plane-wave PAW in the DFT code, with a cutoff of 450 eV (the middle of a smooth one), 3 × 3 k-points centred on Γ, Gaussian smearing of 0.15 eV extrapolated to zero, and a dipole correction. Spin is collinear, with a free moment. Each site and saddle is converged to 0.03 eV/Å on DFT's own forces, and each saddle's DFT curvature along its path is negative or nearly zero, unless a doubt says otherwise. Forces had an SCF tolerance of 1e-6 eV an atom, which is looser than the default. Each energy had the default, and the program's search for lower electronic states.", "PBEsol": "Converged in the same way at its own lattice constant (+0.1%), with a cutoff of 420 eV. Its points began at r²SCAN+rVV10's, and it had no search of its own for other sites or paths.", "RPBE": "Converged in the same way at its own lattice constant (+3.2%), with a cutoff of 420 eV. Its points began at r²SCAN+rVV10's, and it had no search of its own for other sites or paths.", "search": "The learned potential PET-MAD-S v1.6.0, corrected to this case's 20 r²SCAN+rVV10 points, proposed the structures. From 7 unlike places it found 1 site and traced 3 paths between sites, and 3 exchanges with one surface atom, of which DFT followed the lowest if it came within about 0.6 eV of the hops. Every energy here is DFT's, but which sites a saddle joins, and the stability of each point in other directions, rest on that corrected potential.", "left_out": "The energies have no zero-point or thermal part, and no spin–orbit coupling. The cell is neutral, and the surface has no defects but those named."}, "known_errors": ["No measurement on a strained, capped, alloyed or partly covered metal was compared. Against 87 measured barriers on flat faces, mostly of metals, r²SCAN+rVV10's median error is 26% (0.08 eV), more often too high than too low, which misses our mark of 20%. Between cases that share an adatom or a substrate and differ by over 0.1 eV, it has the right order in 169 of 186 pairs, with a mean error of 47% of the mean difference. The measurements have errors too, and those of different laboratories sometimes differ severalfold. On the 67 that all three have, the median errors are 25% in r²SCAN+rVV10, 26% in PBEsol and 19% in RPBE.", "Against 26 measured adsorption energies of metal atoms, nearly all on metals, r²SCAN+rVV10's median error is 26% (0.53 eV; always guessing the measured median gives 15%), and it binds too strongly in 21. That misses our mark of 10%.", "A harder search from other starts, begun on another potential, was made for 24 random cases of this sort. It changed none of 31 barriers by over 0.03 eV, and 2 more had a value in only one of the searches. Rearranged structures are only met by chance, and it met one over 0.1 eV below the usual search's lowest in 1 of those cases. In one its lowest site was 1.6 eV (20%) higher.", "In 15 random cases on flat metals, two more layers with a finer k-mesh and more vacuum changed barriers by a mean of 0.01 eV (2% of their mean size) and at most 0.03 eV, and adsorption energies by a mean of 0.04 eV (1% or less of their mean size) and at most 0.14 eV. In 1 case the larger cell gave no barrier. In one more the two cells' lowest sites were unlike structures, 2.8 eV apart.", "In 11 random cases on flat metals, a wider cell changed barriers by a mean of 0.01 eV (3% of their mean size) and at most 0.07 eV, and adsorption energies by a mean of 0.04 eV (1% of their mean size) and at most 0.11 eV. In one more the two cells' lowest sites were unlike structures, 1.1 eV apart."], "meanings": "An adsorption energy is from the clean slab and the free atom, and is negative where the atom binds. A barrier for hopping is the highest saddle on the lowest route that was found from the adatom's lowest site to a copy of it, less that site's energy. A structure counts as rearranged, and not as a site, if an atom of the slab has left its place, or if the adatom lies over 2 Å below where it would touch the slab from above (by covalent radii). In an exchange the adatom takes a surface atom's place, and that atom becomes the adatom. Its barrier also counts from the lowest site.", "doubts": ["Some of these results are doubtful; see the notes after them."], "energies_eV": {"barrier for hopping, in any other direction": {"r²SCAN+rVV10": 1.988, "PBEsol": 1.958, "RPBE": 1.693}, "barrier for exchange with a surface atom": {"r²SCAN+rVV10": 0.141, "PBEsol": 0.074, "RPBE": 0.074}, "adsorption energy": {"r²SCAN+rVV10": -5.351, "PBEsol": -5.991, "RPBE": -4.535}, "energy after an exchange, from the adatom's lowest site": {"r²SCAN+rVV10": -1.005}, "adsorption energy in the rearranged structure": {"r²SCAN+rVV10": -6.356}}, "not_found": ["The barrier for hopping in the easiest direction isn't given in r²SCAN+rVV10, PBEsol and RPBE, as r²SCAN+rVV10's lowest route shares its saddle with a downhill exchange, so the atom may be trapped on the way. That route's top lies 0.14, 0.07 and 0.07 eV above the site."], "agreement_between_methods": ["The adsorption energy spans 1.456 eV among these 3 methods, or 28% of their mean size.", "They agree on the sign of each energy that more than one of them gives."], "rates_per_second": {"about": "At 25, 100, 250 and 400 °C, for crossing one copy of that saddle from the site that its barrier counts from, by transition-state theory with no tunnelling or recrossing. Every method takes r²SCAN+rVV10's prefactors, which treat the adatom alone, on a held slab, as a quantum harmonic oscillator. The prefactors haven't been checked against measurements, and an error of 0.1 eV in a barrier changes a rate 49-fold at 25 °C and 5.6-fold at 400 °C.", "hopping, in any other direction": {"prefactor": "2.0e12, 2.0e12, 2.0e12, 2.0e12 (from vibrations of 2.0, 3.4 and 3.9 THz at the site, and 3.5 and 3.8 THz across the saddle)", "r²SCAN+rVV10": "5.0e-22, 2.8e-15, 1.4e-7, 2.6e-3", "PBEsol": "1.6e-21, 7.2e-15, 2.7e-7, 4.4e-3", "RPBE": "4.8e-17, 2.7e-11, 9.8e-5, 4.2e-1", "fastest_over_slowest": "9.7e4, 9.6e3, 6.9e2, 1.6e2"}, "exchange with a surface atom": {"prefactor": "2.0e12, 2.0e12, 2.0e12, 2.0e12 (assumed to be that for hopping in any other direction, so these rates may be tenfold off or more)", "note": "The barrier is under 3 kT from 25 °C in PBEsol and RPBE, and from 400 °C in r²SCAN+rVV10. The motion is then no longer by separate hops, and the rate is only a scale.", "r²SCAN+rVV10": "8.3e9, 2.5e10, 8.8e10, 1.8e11", "PBEsol": "1.1e11, 2.0e11, 3.9e11, 5.6e11", "RPBE": "1.1e11, 2.0e11, 3.9e11, 5.6e11", "fastest_over_slowest": "14, 8, 4.4, 3.2"}}, "routes_in_r²SCAN+rVV10": {"barrier for hopping, in any other direction": "The route runs across the close-packed rows. On the corrected potential the route has 1 move, of 3.7 Å, and advances by (0.0, -3.7) Å.", "barrier for exchange with a surface atom": "On the corrected potential the Cu atom that is pushed out ends 4.8 Å from where the adatom was, across the close-packed rows."}, "sites_and_saddles_in_r²SCAN+rVV10": {"lowest site": {"place": "0.2 Å from a hollow of the trough", "nearest_neighbours_A": "1 Cu at 2.41, 2 Cu at 2.50, 2 Cu at 2.58", "height_over_the_clean_slab's_outermost_atom_A": 1.1, "most_displaced_atom_of_the_slab": "Cu, by 0.22 Å", "adatom's_Bader_charge_e": 0.78, "adatom's_Hirshfeld_moment_muB": 1.1, "cell's_moment_muB": 1.49, "change_in_the_work_function_eV": -0.32, "atoms_around_the_adatom_A": "Ta 0.00 0.00 0.00; Cu -0.24 0.00 -2.40; Cu 1.11 1.97 -1.07; Cu 1.11 -1.97 -1.07; Cu -1.47 -1.84 -1.06; Cu -1.47 1.84 -1.06; Cu 2.31 0.00 -2.03; Cu -2.80 0.00 -2.12; Cu 1.08 -1.86 -3.49; Cu 1.08 1.86 -3.49"}, "saddle of the hop in the easiest direction, whose barrier isn't given": {"energy_over_the_lowest_site_eV": 0.141, "place": "0.4 Å from a long bridge, in the trough", "nearest_neighbours_A": "1 Cu at 2.43, 1 Cu at 2.44, 1 Cu at 2.46, 1 Cu at 2.57, 1 Cu at 2.70", "height_over_the_clean_slab's_outermost_atom_A": 0.95, "most_displaced_atom_of_the_slab": "Cu, by 0.67 Å", "adatom's_Bader_charge_e": 0.79, "adatom's_Hirshfeld_moment_muB": 1.03, "cell's_moment_muB": 1.24, "change_in_the_work_function_eV": -0.26, "adatom's_rough_share_of_the_motion_along_the_path": 0.36, "atoms_around_the_adatom_A": "Ta 0.00 0.00 0.00; Cu -0.93 0.21 -2.24; Cu 0.44 -2.29 -0.74; Cu 0.45 2.24 -0.94; Cu 1.66 0.19 -1.96; Cu -2.02 -1.57 -0.89; Cu -2.06 1.90 -0.88; Cu 2.88 -1.66 -0.90; Cu 0.40 -1.69 -3.25; Cu 2.97 2.03 -0.92; Cu 0.40 2.05 -3.34; Cu -3.49 0.17 -2.01"}, "saddle of the hop in another direction": {"energy_over_the_lowest_site_eV": 1.988, "place": "a short bridge, on a row", "nearest_neighbours_A": "2 Cu at 2.32, 2 Cu at 2.76", "height_over_the_clean_slab's_outermost_atom_A": 1.32, "most_displaced_atom_of_the_slab": "Cu, by 0.50 Å", "adatom's_Bader_charge_e": 0.68, "adatom's_Hirshfeld_moment_muB": 1.74, "cell's_moment_muB": 1.88, "change_in_the_work_function_eV": -0.48, "adatom's_rough_share_of_the_motion_along_the_path": 0.94, "atoms_around_the_adatom_A": "Ta 0.00 0.00 0.00; Cu 1.76 0.00 -1.50; Cu -1.76 0.00 -1.50; Cu 0.00 1.68 -2.19; Cu 0.00 -1.68 -2.19; Cu 1.28 0.00 -3.77; Cu -1.28 0.00 -3.77; Cu 1.28 -3.64 -1.30; Cu -1.28 -3.64 -1.30; Cu 1.28 3.64 -1.30; Cu -1.28 3.64 -1.30; Cu 2.67 -1.94 -2.44; Cu 2.67 1.94 -2.44; Cu -2.67 -1.94 -2.44; Cu -2.67 1.94 -2.44"}, "end of the exchange": {"energy_over_the_lowest_site_eV": -1.005, "nearest_neighbours_A": "1 Cu at 2.49, 2 Cu at 2.57, 2 Cu at 2.59, 1 Cu at 2.60, 1 Cu at 2.64, 1 Cu at 2.65", "height_over_the_clean_slab's_outermost_atom_A": 0.11, "most_displaced_atom_of_the_slab": "Cu, by 2.67 Å, with its neighbours 1 Cu at 2.36, 1 Cu at 2.43, 1 Cu at 2.45, 1 Cu at 2.58, 1 Ta at 2.59 Å", "place": "in the place of the atom that it pushed out", "adatom's_Bader_charge_e": 1.05, "adatom's_Hirshfeld_moment_muB": 0.01, "change_in_the_work_function_eV": -0.1, "atoms_around_the_adatom_A": "Ta 0.00 0.00 0.00; Cu -0.02 0.04 -2.49; Cu -1.35 -1.82 -1.21; Cu 1.29 1.88 -1.19; Cu 1.56 -1.79 1.02; Cu -1.34 1.88 -1.18; Cu 1.30 -1.83 -1.32; Cu 2.64 0.10 -0.06; Cu -2.64 0.03 -0.11; Cu 0.03 -3.56 -0.06; Cu 2.58 0.05 -2.48; Cu -2.62 0.04 -2.50; Cu -0.02 3.67 -0.10"}}, "clean_surface": {"work_function_eV": {"r²SCAN+rVV10": 4.5, "PBEsol": 4.54, "RPBE": 4.24}, "top_layer's_d_band_centre_from_the_Fermi_level_eV": {"r²SCAN+rVV10": {"Cu": -2.35}}}, "free_atom": {"moment_muB": {"r²SCAN+rVV10": 3.0, "PBEsol": 3.0, "RPBE": 3.0}}, "notes_on_the_results": {"doubts": ["The search met a structure in which the atom has gone beneath the surface, or displaced or reacted with its atoms, and which is 1.00 eV lower in r²SCAN+rVV10. So any barriers are those of a metastable adatom. In r²SCAN+rVV10 that structure is the exchange's end."]}, "run_times": ["r²SCAN+rVV10 relaxation of a bulk metal in the DFT code (1 atoms): 8 s on 8 vCPUs (AMD EPYC).", "r²SCAN+rVV10 relaxation of a clean slab (84 atoms): 434 s on 16 vCPUs (AMD EPYC).", "search for sites and paths on the learned potential PET-MAD-S v1.6.0 (85 atoms): 453 s on 8 vCPUs (Intel Xeon).", "r²SCAN+rVV10 single points that steer the search in the DFT code, 4 runs (85 atoms): 15 to 28 s each on one H100.", "search for sites and paths on the learned potential PET-MAD-S v1.6.0, corrected to the DFT points so far, 2 runs (85 atoms): 653 to 856 s each on 8 vCPUs (AMD EPYC, Intel Xeon).", "r²SCAN+rVV10 points that settle a minimum, and its search for lower states, in the DFT code, 2 runs (85 atoms): 43 to 60 s each on one H100.", "r²SCAN+rVV10 points that settle a saddle, and its search for lower states, in the DFT code, 3 runs (85 atoms): 58 to 75 s each on one H100.", "r²SCAN+rVV10 single point of a clean slab, with the search for lower states, in the DFT code (84 atoms): 837 s on 16 vCPUs (AMD EPYC).", "r²SCAN+rVV10 states of a free atom in the DFT code (1 atoms): 49 s on 8 vCPUs (AMD EPYC).", "r²SCAN+rVV10 single points for the adatom's vibrations in the DFT code, 2 runs (85 atoms): 39 to 58 s each on one H100.", "PBEsol relaxation of a bulk metal in the DFT code (1 atoms): 7 s on 8 vCPUs (AMD EPYC).", "PBEsol relaxation of a clean slab, 2 runs (84 atoms): 41 to 439 s each on 16 vCPUs (AMD EPYC).", "PBEsol single point of a clean slab, with the search for lower states, in the DFT code (84 atoms): 490 s on 16 vCPUs (AMD EPYC).", "PBEsol states of a free atom in the DFT code (1 atoms): 16 s on 8 vCPUs (AMD EPYC).", "PBEsol points that settle a minimum, and its search for lower states, in the DFT code (85 atoms): 54 s on one H100.", "PBEsol points that settle a saddle, and its search for lower states, in the DFT code, 2 runs (85 atoms): 56 to 74 s each on one H100.", "RPBE relaxation of a bulk metal in the DFT code (1 atoms): 6 s on 8 vCPUs (AMD EPYC).", "RPBE relaxation of a clean slab, 2 runs (84 atoms): 35 to 494 s each on 16 vCPUs (AMD EPYC).", "RPBE single point of a clean slab, with the search for lower states, in the DFT code (84 atoms): 509 s on 16 vCPUs (AMD EPYC).", "RPBE states of a free atom in the DFT code (1 atoms): 17 s on 8 vCPUs (AMD EPYC).", "RPBE points that settle a minimum, and its search for lower states, in the DFT code (85 atoms): 44 s on one H100.", "RPBE points that settle a saddle, and its search for lower states, in the DFT code, 2 runs (85 atoms): 49 to 54 s each on one H100."]}